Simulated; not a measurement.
{"material": "YIn₃ on BeTe(110)", "family": "metallic compounds on III–V and II–VI semiconductors", "design": {"semiconductor": "BeTe", "face": "(110)", "contact": "YIn3"}, "name": "YIn₃ on BeTe(110)", "semiconductor": "BeTe", "semiconductor_face": "(110)", "contact": "YIn3", "contact_structure": "relaxed from COD 1539399", "contact_space_group": "Pm-3m", "spin": "none, so any magnetic order is left out", "terminating_element": null, "segregated_element": null, "method": "Periodic cells of alternating semiconductor and contact, each with two interfaces and its own orientation of the contact, which takes the strain. The learned potential PET-MAD chose each cell's endings and arrangement. Our DFT code then relaxed all but the semiconductor's middle in r²SCAN (PAW, 480 eV). A barrier joins r²SCAN's Fermi level to the bulk's HSE06 band edges through the electrostatic potential in that middle, with spin–orbit coupling in the valence edge. It and the interface energy are means of the cell's two interfaces. The interface energy is against the bulk semiconductor and the strained contact, whose strain energy is the learned potential's, at the chemical potentials given, which are in the middle of any range that is left free, and against the pure element for any added atoms. That with no reservoir has each cell at the potentials that favour it least, of those that the two crystals allow. A relaxation has settled once its forces are under 0.12 eV/Å and the next step promises under 0.03 eV, or once they are under 0.35 eV/Å and two steps have gained under 0.03 eV.", "check_against_measurements": {"summary": "This method failed its comparison with measurements on such contacts. Against 47 published barriers of cleanly laid contacts on III–V crystals, nearly all pure metals and two on an antimony-covered face, it was 0.30 eV off (root mean square), and 0.19 eV too low on average. The difference between two contacts on one crystal was 0.22 eV off, which is worse than the 0.17 eV of predicting none, though the difference between two semiconductors under one metal did beat that. These compounds, the ordered alloys and interface energies are unchecked. So these values are this method's, and aren't known to be a real contact's.", "properties": {}}, "notes": ["every interface is clean and at 0 K; the search lets the outer 3 to 4 Å of each crystal mix, which for a reactive metal can take up most or all of the contact, as that may be only 11 Å thick", "the search is short and can miss the lowest arrangement, and the barriers have no image lowering or band bending", "the k-mesh is shifted to leave out the zone's centre, so states at a band's very edge aren't sampled; a negative barrier means that the Fermi level lies in the band, and its size is rough", "VASP supplied the band edges' small steps from the k-mesh to the true extrema, and the spin–orbit shift", "the comparison with measurements above has no II–VI crystal; in a separate one, electron barriers on ZnS, ZnTe and CdTe were nearly 0.4 eV too low"], "caution": "Some of these results are doubtful; see the notes after them.", "electron_barrier_eV": 1.63, "hole_barrier_eV": 0.78, "hse06_band_gap_eV": 2.41, "interface_energy_J_per_m2": 0.2, "interface_energy_with_no_reservoir_J_per_m2": 0.87, "values_are": "means over the cells", "cells_without_a_result": 0, "barrier_standard_error_eV": 0.14, "barrier_standard_error_is": "from the 0.14 eV by which such a contact's cells usually scatter", "chemical_potentials_against_the_elements_eV": {"Be": -0.47, "Te": -0.47, "Y": -1.08, "In": -0.36}, "cells": [{"contact_face": "(110)", "contact_strains_percent": [0.2, 0.2], "area_angstrom2": 90.6, "formula": "Be47In39Te54Y17", "electron_barrier_eV": 1.63, "hole_barrier_eV": 0.78, "interface_energy_J_per_m2": 0.2, "k_mesh": [4, 2, 1], "largest_force_eV_per_angstrom": 0.082, "relaxation_settled": true, "thickest_mixed_layer_angstrom": 3.4, "contact_atoms": 56, "contact_atoms_over_3.6_angstrom_from_the_semiconductors": 36, "structure_from_the_learned_potential": {"lattice_angstrom": [[8.005, 0.0, 0.0], [0.0, 11.32, 0.0], [-3.799, -4.152, 42.411]], "species": ["Y", "In", "Y", "In", "In", "Y", "In", "In", "In", "In", "In", "In", "In", "In", "Y", "In", "Y", "Y", "Y", "Y", "Te", "Te", "Be", "Te", "Te", "Te", "Te", "Te", "Te", "Be", "Be", "Be", "Be", "Be", "Be", "Be", "Be", "Te", "Te", "Te", "Te", "Te", "Te", "Te", "Te", "Be", "Be", "Be", "Be", "Te", "Te", "Te", "Te", "Be", "Be", "Be", "Be", "Te", "Te", "Te", "Te", "Be", "Be", "Be", "Be", "Te", "Te", "Te", "Te", "Be", "Be", "Be", "Be", "Te", "Te", "Te", "Te", "Be", "Be", "Be", "Be", "Te", "Te", "Te", "Te", "Be", "Be", "Be", "Be", "Te", "Te", "Te", "Te", "Be", "Be", "Be", "Be", "Te", "Te", "Te", "Te", "Be", "Be", "Be", "Be", "Be", "Be", "Te", "Be", "Te", "Te", "Be", "Te", "In", "Te", "Be", "Te", "Be", "Te", "Y", "Te", "Te", "In", "In", "Y", "Y", "Te", "In", "In", "In", "In", "In", "In", "Y", "Y", "Y", "In", "In", "In", "In", "In", "In", "In", "In", "In", "In", "In", "In", "Y", "Y", "Y", "In", "In", "In", "In", "In", "In"], "cartesian_positions_angstrom": [[6.806, 9.464, -17.793], [6.748, 3.794, -17.685], [1.373, 5.732, -17.783], [1.433, 11.348, -17.6], [4.087, 7.632, -17.604], [4.129, 1.928, -17.559], [4.032, 4.847, -16.146], [1.301, 2.9, -16.025], [4.152, 10.409, -16.003], [6.889, 0.96, -15.917], [6.742, 6.564, -15.953], [1.43, 8.526, -15.924], [6.716, 9.188, -14.684], [1.464, 5.654, -14.57], [6.519, 3.844, -14.429], [3.615, 2.348, -14.306], [1.618, 11.249, -14.266], [4.037, 7.553, -14.177], [5.549, 0.323, -13.048], [8.021, 7.345, -12.372], [4.17, 4.779, -12.34], [3.53, 9.797, -12.07], [2.328, 3.069, -12.009], [0.162, 4.188, -11.93], [7.969, 10.291, -11.912], [5.92, 1.443, -10.091], [6.053, 7.083, -10.034], [2.105, 1.528, -10.038], [1.962, 7.03, -9.991], [4.039, 5.703, -10.045], [3.959, 11.231, -10.008], [8.009, 0.219, -9.858], [0.0, 5.572, -9.84], [5.936, 2.813, -8.014], [1.99, 8.483, -8.005], [6.046, 8.507, -8.009], [2.042, 2.852, -7.978], [4.007, 4.286, -8.034], [4.006, 9.869, -8.009], [0.026, 9.946, -8.004], [7.982, 4.158, -7.938], [6.004, 7.075, -6.004], [6.004, 1.415, -6.004], [2.001, 7.075, -6.004], [2.001, 1.415, -6.004], [0.0, 0.0, -6.004], [0.0, 5.66, -6.004], [4.002, 0.0, -6.004], [4.002, 5.66, -6.004], [0.0, 9.905, -4.002], [0.0, 4.245, -4.002], [4.002, 9.905, -4.002], [4.002, 4.245, -4.002], [2.001, 2.83, -4.002], [2.001, 8.49, -4.002], [6.004, 2.83, -4.002], [6.004, 8.49, -4.002], [2.001, 1.415, -2.001], [2.001, 7.075, -2.001], [6.004, 1.415, -2.001], [6.004, 7.075, -2.001], [4.002, 5.66, -2.001], [4.002, 0.0, -2.001], [0.0, 5.66, -2.001], [0.0, 0.0, -2.001], [4.002, 4.245, 0.0], [4.002, 9.905, 0.0], [0.0, 4.245, 0.0], [0.0, 9.905, 0.0], [6.004, 8.49, 0.0], [6.004, 2.83, 0.0], [2.001, 8.49, 0.0], [2.001, 2.83, 0.0], [6.004, 7.075, 2.001], [6.004, 1.415, 2.001], [2.001, 7.075, 2.001], [2.001, 1.415, 2.001], [0.0, 0.0, 2.001], [0.0, 5.66, 2.001], [4.002, 0.0, 2.001], [4.002, 5.66, 2.001], [0.0, 9.905, 4.002], [0.0, 4.245, 4.002], [4.002, 9.905, 4.002], [4.002, 4.245, 4.002], [2.001, 2.83, 4.002], [2.001, 8.49, 4.002], [6.004, 2.83, 4.002], [6.004, 8.49, 4.002], [2.001, 1.415, 6.004], [2.001, 7.075, 6.004], [6.004, 1.415, 6.004], [6.004, 7.075, 6.004], [4.002, 5.66, 6.004], [4.002, 0.0, 6.004], [0.0, 5.66, 6.004], [0.0, 0.0, 6.004], [4.008, 4.215, 7.936], [7.979, 9.861, 7.958], [0.006, 4.268, 8.033], [4.011, 9.934, 8.075], [2.002, 2.832, 7.976], [6.022, 2.848, 8.0], [2.027, 8.503, 8.014], [5.95, 8.449, 8.049], [7.976, 11.4, 9.797], [3.975, 5.618, 9.872], [2.019, 1.368, 9.955], [7.952, 5.747, 10.015], [1.999, 7.099, 10.03], [6.017, 1.498, 10.072], [4.082, 11.303, 10.147], [5.938, 7.112, 10.127], [7.61, 9.948, 11.784], [3.876, 4.216, 11.908], [1.777, 2.852, 11.871], [7.919, 4.423, 12.069], [5.958, 2.98, 12.104], [4.565, 10.154, 12.332], [3.591, 7.248, 12.705], [0.924, 1.084, 13.417], [1.033, 8.519, 13.868], [5.444, 1.896, 14.596], [6.238, 7.37, 14.772], [2.979, 10.828, 14.892], [0.332, 3.586, 15.003], [2.934, 5.36, 15.185], [5.737, 10.046, 16.46], [0.266, 0.607, 16.573], [5.66, 4.433, 16.574], [2.982, 2.381, 16.582], [3.055, 8.159, 16.644], [0.254, 6.314, 16.769], [0.33, 9.12, 18.273], [5.66, 1.57, 18.167], [2.95, 5.342, 18.31], [2.99, 10.976, 18.199], [5.595, 7.241, 18.199], [0.352, 3.416, 18.234], [0.288, 6.297, 19.932], [2.965, 2.47, 19.834], [5.628, 10.034, 19.781], [2.978, 8.181, 19.908], [5.671, 4.398, 19.826], [0.303, 0.614, 19.869], [0.276, 9.122, 21.542], [2.989, 5.319, 21.488], [5.657, 1.538, 21.433], [5.638, 7.215, 21.529], [0.307, 3.462, 21.519], [2.991, 10.989, 21.496], [5.667, 4.394, 23.132], [0.282, 0.594, 23.111], [2.976, 8.178, 23.154], [0.296, 6.301, 23.182], [2.918, 2.478, 23.128], [5.645, 10.014, 23.168]]}, "structure_relaxed_in_r2scan": {"lattice_angstrom": [[8.005, 0.0, 0.0], [0.0, 11.32, 0.0], [-3.767, -4.161, 42.485]], "species": ["Y", "In", "Y", "In", "In", "Y", "In", "In", "In", "In", "In", "In", "In", "In", "Y", "In", "Y", "Y", "Y", "Y", "Te", "Te", "Be", "Te", "Te", "Te", "Te", "Te", "Te", "Be", "Be", "Be", "Be", "Be", "Be", "Be", "Be", "Te", "Te", "Te", "Te", "Te", "Te", "Te", "Te", "Be", "Be", "Be", "Be", "Te", "Te", "Te", "Te", "Be", "Be", "Be", "Be", "Te", "Te", "Te", "Te", "Be", "Be", "Be", "Be", "Te", "Te", "Te", "Te", "Be", "Be", "Be", "Be", "Te", "Te", "Te", "Te", "Be", "Be", "Be", "Be", "Te", "Te", "Te", "Te", "Be", "Be", "Be", "Be", "Te", "Te", "Te", "Te", "Be", "Be", "Be", "Be", "Te", "Te", "Te", "Te", "Be", "Be", "Be", "Be", "Be", "Be", "Te", "Be", "Te", "Te", "Be", "Te", "In", "Te", "Be", "Te", "Be", "Te", "Y", "Te", "Te", "In", "In", "Y", "Y", "Te", "In", "In", "In", "In", "In", "In", "Y", "Y", "Y", "In", "In", "In", "In", "In", "In", "In", "In", "In", "In", "In", "In", "Y", "Y", "Y", "In", "In", "In", "In", "In", "In"], "cartesian_positions_angstrom": [[6.76, 9.495, -17.833], [6.717, 3.791, -17.705], [1.373, 5.707, -17.833], [1.416, 11.339, -17.612], [4.055, 7.643, -17.673], [4.088, 1.93, -17.697], [4.016, 4.822, -16.15], [1.318, 2.873, -15.993], [4.132, 10.465, -16.012], [6.835, 0.981, -15.945], [6.718, 6.595, -16.041], [1.439, 8.51, -15.977], [6.727, 9.196, -14.691], [1.439, 5.663, -14.616], [6.524, 3.883, -14.451], [3.692, 2.261, -14.361], [1.563, 11.22, -14.283], [4.04, 7.523, -14.259], [5.575, 0.263, -13.016], [8.061, 7.356, -12.404], [4.155, 4.786, -12.304], [3.535, 9.769, -12.07], [2.334, 3.106, -12.002], [0.132, 4.168, -11.891], [7.98, 10.287, -11.845], [5.93, 1.434, -10.074], [6.058, 7.1, -10.03], [2.118, 1.539, -10.039], [1.964, 7.04, -9.966], [4.048, 5.719, -10.031], [3.964, 11.231, -10.008], [8.032, 0.226, -9.838], [-0.001, 5.584, -9.838], [5.942, 2.814, -8.015], [1.988, 8.487, -8.0], [6.048, 8.508, -8.015], [2.049, 2.857, -7.985], [4.014, 4.288, -8.023], [4.004, 9.872, -8.005], [0.028, 9.95, -7.987], [7.987, 4.166, -7.937], [6.004, 7.075, -6.004], [6.004, 1.415, -6.004], [2.001, 7.075, -6.004], [2.001, 1.415, -6.004], [0.0, 0.0, -6.004], [0.0, 5.66, -6.004], [4.002, 0.0, -6.004], [4.002, 5.66, -6.004], [0.0, 9.905, -4.002], [0.0, 4.245, -4.002], [4.002, 9.905, -4.002], [4.002, 4.245, -4.002], [2.001, 2.83, -4.002], [2.001, 8.49, -4.002], [6.004, 2.83, -4.002], [6.004, 8.49, -4.002], [2.001, 1.415, -2.001], [2.001, 7.075, -2.001], [6.004, 1.415, -2.001], [6.004, 7.075, -2.001], [4.002, 5.66, -2.001], [4.002, 0.0, -2.001], [0.0, 5.66, -2.001], [0.0, 0.0, -2.001], [4.002, 4.245, 0.0], [4.002, 9.905, 0.0], [0.0, 4.245, 0.0], [0.0, 9.905, 0.0], [6.004, 8.49, 0.0], [6.004, 2.83, 0.0], [2.001, 8.49, 0.0], [2.001, 2.83, 0.0], [6.004, 7.075, 2.001], [6.004, 1.415, 2.001], [2.001, 7.075, 2.001], [2.001, 1.415, 2.001], [0.0, 0.0, 2.001], [0.0, 5.66, 2.001], [4.002, 0.0, 2.001], [4.002, 5.66, 2.001], [0.0, 9.905, 4.002], [0.0, 4.245, 4.002], [4.002, 9.905, 4.002], [4.002, 4.245, 4.002], [2.001, 2.83, 4.002], [2.001, 8.49, 4.002], [6.004, 2.83, 4.002], [6.004, 8.49, 4.002], [2.001, 1.415, 6.004], [2.001, 7.075, 6.004], [6.004, 1.415, 6.004], [6.004, 7.075, 6.004], [4.002, 5.66, 6.004], [4.002, 0.0, 6.004], [0.0, 5.66, 6.004], [0.0, 0.0, 6.004], [4.002, 4.22, 7.933], [7.977, 9.868, 7.949], [0.0, 4.264, 8.028], [4.01, 9.928, 8.063], [1.999, 2.832, 7.974], [6.013, 2.85, 8.004], [2.022, 8.505, 8.013], [5.957, 8.453, 8.047], [7.962, 11.378, 9.81], [3.972, 5.615, 9.872], [1.998, 1.371, 9.937], [7.949, 5.734, 10.016], [1.994, 7.097, 10.02], [6.007, 1.494, 10.062], [4.063, 11.319, 10.131], [5.94, 7.112, 10.113], [7.586, 9.966, 11.786], [3.882, 4.209, 11.888], [1.77, 2.857, 11.847], [7.907, 4.409, 12.079], [5.957, 2.953, 12.096], [4.53, 10.174, 12.331], [3.589, 7.252, 12.703], [0.956, 1.068, 13.403], [1.002, 8.518, 13.826], [5.497, 1.891, 14.668], [6.262, 7.372, 14.751], [2.961, 10.839, 14.952], [0.38, 3.532, 15.043], [2.896, 5.357, 15.178], [5.768, 10.018, 16.376], [0.254, 0.582, 16.593], [5.685, 4.447, 16.519], [2.968, 2.347, 16.646], [3.058, 8.187, 16.679], [0.268, 6.35, 16.71], [0.32, 9.122, 18.311], [5.658, 1.562, 18.165], [2.984, 5.365, 18.294], [3.007, 10.956, 18.241], [5.607, 7.274, 18.171], [0.335, 3.457, 18.267], [0.311, 6.272, 19.924], [2.971, 2.497, 19.851], [5.613, 10.011, 19.809], [2.969, 8.163, 19.946], [5.676, 4.414, 19.842], [0.307, 0.641, 19.858], [0.283, 9.121, 21.524], [3.0, 5.332, 21.507], [5.649, 1.549, 21.448], [5.665, 7.223, 21.554], [0.316, 3.452, 21.538], [2.976, 10.989, 21.525], [5.652, 4.393, 23.154], [0.304, 0.604, 23.137], [3.0, 8.177, 23.17], [0.301, 6.288, 23.189], [2.951, 2.475, 23.165], [5.643, 10.002, 23.194]]}}], "notes_on_the_results": {"notes": ["in cell 1 the two interfaces together are rich in the semiconductor's anions, as the search could choose among a face's endings and add atoms; a real contact with fewer to draw on could have another barrier", "in its cell the two crystals have mixed, so the interface isn't abrupt: the barrier there is that of the mixed layer found, and not of the contact's own crystal and face, and the interface energy includes the heat of that reaction, as far as this thin cell and short search let it go", "the search could add or remove atoms at the chemical potentials given, as if from a reservoir, and the interface energy includes what that gained; had the two crystals been their only source, with pure elements left over, the same cells would give 0.87 J/m², or less if those elements reacted in turn"]}, "run_times": ["structure search with the learned potential PET-MAD, 3 runs (116 to 157 atoms): 487 to 696 s each on 16 vCPUs (AMD EPYC).", "r²SCAN relaxation in our DFT code (157 atoms): 262 s on 16 vCPUs (AMD EPYC).", "r²SCAN single point in our DFT code (157 atoms): 1,357 s on 16 vCPUs (AMD EPYC)."]}